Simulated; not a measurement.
{"formula": "C17H16ClNO2", "space_group": "P-1", "property": "effective masses", "method": {"name": "r²SCAN+rVV10 without spin–orbit coupling or phonons, as the bare bands' conductivity masses, averaged over each edge's carriers at 300 K", "program": "The DFT code and BoltzTraP2 26.3.1"}, "notes": ["A carrier's mass is the harmonic mean over directions.", "The distance to the next band is the least at one k-point, among the states within 0.1 eV of the edge.", "A density-of-states mass gives the effective density of states at 300 K, and can lie under the conductivity mass where a band isn't parabolic.", "Values are capped at 50 mₑ. A heavier mass is only rough, and the interpolation's noise can make it far too light.", "Coordinates of k are in the reciprocal axes of the conventional cell.", "The remaining notes are on the crystal's structure and ground state.", "In a crystal of molecules, the gap in r²SCAN+rVV10 was typically 35 to 45% narrower than by G₀W₀ in our tests."], "structure": {"cell": {"a": 7.848, "b": 8.502, "c": 11.248, "alpha": 105.91, "beta": 95.05, "gamma": 96.85}, "sites": [["C", "2i", 0.0178, 0.4501, 0.1864], ["C", "2i", 0.0136, 0.3967, 0.8231], ["C", "2i", 0.0826, 0.6348, 0.7486], ["C", "2i", 0.1514, 0.3277, 0.7701], ["C", "2i", 0.1996, 0.88, 0.4805], ["C", "2i", 0.1833, 0.1644, 0.7864], ["C", "2i", 0.2151, 0.5629, 0.6912], ["C", "2i", 0.2519, 0.409, 0.7005], ["C", "2i", 0.2814, 0.3138, 0.4275], ["C", "2i", 0.314, 0.8969, 0.0716], ["C", "2i", 0.3373, 0.7964, 0.4143], ["C", "2i", 0.3627, 0.7397, 0.044], ["C", "2i", 0.3604, 0.1461, 0.8326], ["C", "2i", 0.4033, 0.3011, 0.5329], ["C", "2i", 0.4278, 0.0321, 0.1479], ["C", "2i", 0.4094, -0.0109, 0.8064], ["C", "2i", 0.477, 0.2822, 0.9061], ["H", "2i", 0.066, 0.6697, 0.1272], ["H", "2i", 0.0582, 0.7563, 0.7447], ["H", "2i", 0.1099, 0.9098, 0.4129], ["H", "2i", 0.1262, 0.8007, 0.5259], ["H", "2i", 0.1706, 0.3699, 0.4608], ["H", "2i", 0.1877, 0.914, 0.0339], ["H", "2i", 0.2567, 0.9944, 0.5514], ["H", "2i", 0.2368, 0.1904, 0.3635], ["H", "2i", 0.2853, 0.6785, 0.3453], ["H", "2i", 0.2945, 0.6267, 0.6395], ["H", "2i", 0.2748, 0.6339, 0.9842], ["H", "2i", 0.3476, 0.3873, 0.3746], ["H", "2i", 0.3192, 0.885, 0.7481], ["H", "2i", 0.409, 0.8738, 0.3666], ["H", "2i", 0.3906, 0.1544, 0.1701], ["H", "2i", 0.4404, 0.4045, 0.9238], ["O", "2i", 0.0628, 0.0507, 0.7658], ["O", "2i", 0.4583, 0.7651, 0.5076], ["N", "2i", 0.3879, 0.3382, 0.6487], ["Cl", "2i", 0.1833, 0.3601, 0.1131]], "relaxed_in": "r²SCAN+rVV10", "starting_structure": "a measured one from the Crystallography Open Database"}, "values": {"electron_mass_mₑ": 3.8, "electron_masses_by_direction_mₑ": {"at 10° from [1−10]": 2.1, "at 14° from [110]": 3.2, "normal to the ab plane": "over 50"}, "electron_density_of_states_mass_mₑ": 4.2, "effective_density_of_conduction_states_at_300_K_per_cm3": 2.1e+20, "conduction_bottom_at": "zone-boundary point k = (0, 0.5, 0)", "distance_to_the_next_conduction_band_eV": 0.13, "hole_mass_mₑ": 38, "hole_masses_by_direction_mₑ": {"at 6° from a": 22, "at 7° from [01−1]": 42, "at 24° from [011]": "over 50"}, "hole_density_of_states_mass_mₑ": 16, "effective_density_of_valence_states_at_300_K_per_cm3": 1.6e+21, "valence_top_at": "zone-boundary point k = (0.5, −0.5, 0)", "distance_to_the_next_valence_band_eV": 0.01}, "ground_state": {"method": "r²SCAN+rVV10", "program": "dft", "energy_above_hull_meV_per_atom": 229, "magnetic_order": "none"}, "notes_on_the_results": {"notes": ["Electrons, whose edge lies at the zone-boundary point k = (0, 0.5, 0): 2.10 mₑ at 10° from [1−10], 3.21 at 14° from [110] and 100 normal to the ab plane, with a harmonic mean of 3.76. Their density-of-states mass, with all bands and valleys, is 4.18 mₑ. At the edge's own wavevector, the next band lies 0.23 eV higher. Among the states within 0.1 eV of the edge, that vertical distance falls to about 0.13 eV.", "Holes, whose edge lies at the zone-boundary point k = (0.5, −0.5, 0): 22.3 mₑ at 6° from a, 41.6 at 7° from [01−1] and 100 at 24° from [011], with a harmonic mean of 38.2. Their density-of-states mass, with all bands and valleys, is 15.8 mₑ. At the edge's own wavevector, the next band lies 0.02 eV lower. Among the states within 0.1 eV of the edge, that vertical distance falls to about 0.01 eV.", "The remaining notes are on the crystal's structure and ground state.", "Its volume ends 8% smaller than in the measured structure from which it began. The calculation leaves out thermal and zero-point expansion."], "on_the_method": {"known_error": "We have no test on crystals of molecules or on bands as narrow as its electrons' and holes', whose masses depend strongly on the functional, and whose real carriers often hop as small polarons."}}, "run_times": {"this_property": ["r²SCAN+rVV10 single point with band energies, 5 runs (74 atoms, 18 k-points): from 13 s (bands at 1 k-point) to 2.2 min (bands at 320 k-points) on 16 vCPUs, summing to 4.8 min.", "BoltzTraP2, band interpolation and Boltzmann transport (74 atoms, 5 bands, 221 irreducible k-points): 3 s on 4 vCPUs (AMD EPYC).", "Together these used 77 vCPU-minutes."]}}